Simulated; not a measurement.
{"fragment": "Mo(acac)3", "formula": "MoC15H21O6", "covered_by": "C2H5*, 6 in the cell, or 3.4 a nm²", "abbreviations": {"acac": "acetylacetonate, C5H7O2"}, "face": "Mo(110)", "about": "Part of a network of reactions for the thermal atomic layer deposition of Mo on itself. The slab was cut from the crystal at rev-vdW-DF2's lattice (a = 3.149 Å), and is 6.7 Å thick, with its lowest 50% of atoms held. In rev-vdW-DF2's tests of this slab with Cl, CO and an adatom, a finer k-mesh than the energies' moved an energy of adsorption by up to 0.03 eV (1.5%), a wider cell (where the site was the same) by 0.02 eV (0.8%), and more held layers by 0.02 eV (0.9%), where the percentages are of those energies' mean size. ", "method": "Plane-wave PAW DFT in our DFT code. rev-vdW-DF2 made the structures and vibrations, from starts that learned potentials proposed, and r²SCAN+rVV10, optB88-vdW and RPBE are single points on those structures. optB88-vdW is close kin to rev-vdW-DF2, so their agreement shows little. RPBE has no dispersion, so it binds large fragments too weakly, to the slab and to each other. A star marks what is adsorbed. Energies are electronic, with no zero-point energy unless they say so. PET-MAD ran with D3 dispersion. The slab is Mo100, with its lowest 50 atoms held, in a cell of 1.75 nm² by 27.5 Å, with a dipole correction. Its k-mesh is 2×2 shifted for structures and 3×3 for energies, which are extrapolated from a Gaussian smearing of 0.2 eV. Each energy had a search for lower electronic states. rev-vdW-DF2's also tested for a magnet, and the other methods have spin only where it found one. In a bond or a structure the slab's atoms are marked (s) and the layer's (l), and z is from the slab's highest atom under the layer alone. Atoms count as bonded within 1.22 times the sum of their covalent radii plus 0.1 Å, and hollows of different stacking aren't told apart. Wavenumbers are with the slab held still, so by the reduced mass the stretch of a bond to one of its atoms is too low, by up to about half where that atom is much the lighter. The layer is held still too, so the stretch of a heavy atom's bond to one of its light atoms can be several times too low. The layer's copies are spectators, and whatever the equation names is added to them. Every structure has that same count, which stay whole on the slab but are arranged anew, and its energy is taken against the layer alone, as its own search arranged it, which needn't be the lowest way. What is added can squeeze the spectators into the rest of a small cell, which can cost more than on a wide face at this coverage. Only a metal atom that is added, bare or in a complex, may bond to spectators, and not if one of its ligands is their like. Any other bond to one counts as another species, and so as another step. Whether such a layer would form, or last at a process's temperature, isn't tested here.", "the_layer_alone_in_rev-vdW-DF2": {"copies_by_their_bonds": {"C to 1 Mo; C to 3 Mo; H to 1 Mo": 3, "C to 1 Mo; C to 3 Mo; H to 1 Mo (×2)": 2, "C to 1 Mo; C to 3 Mo; H to 1 Mo (×3)": 1}}, "known_errors": ["Against 9 binding energies of H, O and small molecules on Ru, Rh and Ir, derived from measurements, the mean absolute error was 0.33 eV (29% of the mean size) in rev-vdW-DF2, 0.49 (43%) in r²SCAN+rVV10, 0.33 (29%) in optB88-vdW and 0.29 (25%) in RPBE. In rev-vdW-DF2, all of them were too strong. RPBE's error is mostly that of NH₃ and two alkanes, which it binds too weakly or not at all. In rev-vdW-DF2, 7 differences between them of over 0.2 eV (0.61 on average) were 25% off, and 100% had the right sign. So rev-vdW-DF2 missed our pass mark (0.2 eV and 25%, with differences under 50% off and 85% right in sign). Trends between faces are barely tested. No measured case had a halogen, a precursor or a large ligand, or was on Mo or a compound.", "In all 26 whole reactions that were checked against tabulated enthalpies (of metal halides, carbonyls and RuO₄), all four methods put the way from the gaseous precursor to the film too far uphill, by a mean 1.6 to 1.9 eV a molecule (47% to 57% of the mean size). Their spread doesn't show this error, and how it's shared among the steps is unknown.", "That check is of clean faces. Among spectators only two values were checked, water's binding among O on Ru and CO's barrier to burning among O on Rh (with 0.44 of a layer, against the measured 0.5), and the mean absolute error was 0.18 eV (20% of the mean size) in rev-vdW-DF2, 0.33 (37%) in r²SCAN+rVV10, 0.18 (21%) in optB88-vdW and 0.27 (30%) in RPBE. These are too few for a pass.", "A lower arrangement may exist. A fragment that is no step's reactant has seldom had such a start.", "Of 161 random states and tops on covered faces, a search twice as long from another seed found one lower by over 0.1 eV for 29 (18%), by 1.12 eV at most, and only a higher one for 25. It found one for 1 of the 2 that had none.", "In 14 random cases with no spin in the narrower cells, VASP's r²SCAN+rVV10 gave the saddles' heights over their two ends within 0.008 eV of this program's on average (1.0% of their mean size), and 0.04 eV at worst."], "search": "The learned potential PET-MAD relaxed 56 starts, and then 32 changes to the lowest. The starts brought the free molecule down onto the layer or into a hole in it, or took its poses from the clean face, so a lower form may lie behind a barrier. Another learned potential relaxed the lowest again. DFT relaxed 4 of the proposed structures. The given state is from one that was taken from the path of a step.", "reaction": "Mo(acac)3(g) → Mo(acac)3*", "its_energy_eV": {"covered": {"rev-vdW-DF2": -3.86, "r²SCAN+rVV10": -4.05, "optB88-vdW": -3.94, "RPBE": 2.16, "range": "6.21 eV, 177% of their mean size (0.19 eV without RPBE)", "signs": "differ, but only by RPBE's"}, "clean": {"rev-vdW-DF2": -6.83, "r²SCAN+rVV10": -7.29, "optB88-vdW": -6.5, "RPBE": -1.99}}, "rise_from_the_clean_face_eV": {"rev-vdW-DF2": 2.97, "r²SCAN+rVV10": 3.23, "optB88-vdW": 2.56, "RPBE": 4.15, "range": "1.59 eV, 49% of their mean size (0.67 eV without RPBE)", "signs": "agree"}, "entrance": "PET-MAD pressed the molecule through the layer onto the slab and lifted it off in several ways, and DFT relaxed only the highest point of the lowest one or two, with the height of its centre held and springs that keep its bonds from stretching far, which can raise it. A point whose layer then moved by over 0.8 Å is passed over, so the easiest way in may be lower. It lay 4.6 Å from the slab, and at -0.39 eV against the free molecule in rev-vdW-DF2. So no clear barrier over the gas was seen, but the potential may hide one further in.", "in_rev-vdW-DF2": {"bonded": "Mo to 4 Mo; C to 1 Mo (×5); H to 1 Mo (×2); C to 3 Mo; O to 1 Mo (×4); O to 2 Mo; C to 2 Mo", "bonded_on_the_clean_face": "Mo to 4 Mo; H to 1 Mo (×3); C to 2 Mo; O to 1 Mo (×5); C to 1 Mo (×5); C to 3 Mo (×2)", "bonds_to_the_slab_Å": {"Mo1–Mo(s)": [2.59, 2.64, 2.95, 2.97], "C2–Mo(s)": [2.67], "H3–Mo(s)": [2.08], "C6–Mo(s)": [2.57, 2.61, 2.63], "O7–Mo(s)": [2.1], "C8–Mo(s)": [2.24], "C10–Mo(s)": [2.43], "O15–Mo(s)": [2.12], "C20–Mo(s)": [2.27], "O21–Mo(s)": [2.15, 2.17], "C22–Mo(s)": [2.28, 2.3], "H23–Mo(s)": [2.02], "C24–Mo(s)": [2.41], "O29–Mo(s)": [2.14], "O43–Mo(s)": [2.29]}, "own_bonds_Å": {"C2–C6": 1.51, "Mo1–O7": 2.14, "C6–O7": 1.41, "C6–C8": 1.45, "C8–C10": 1.43, "C10–C11": 1.5, "Mo1–O15": 2.08, "C10–O15": 1.4, "C16–C20": 1.52, "C20–O21": 1.4, "C20–C22": 1.49, "C22–H23": 1.16, "C22–C24": 1.45, "C24–C25": 1.51, "Mo1–O29": 2.11, "C24–O29": 1.39, "C30–C34": 1.5, "Mo1–O35": 2.1, "C34–O35": 1.29, "C34–C36": 1.4, "C36–C38": 1.4, "C38–C39": 1.5, "Mo1–O43": 2.08, "C38–O43": 1.32}, "bader_charge_e": -3.08, "bader_charges_e": {"Mo1": 1.39, "C2": -0.01, "C6": 0.27, "O7": -1.08, "C8": -0.17, "C10": 0.29, "C11": -0.01, "O15": -1.1, "C16": 0.03, "C20": 0.3, "O21": -1.11, "C22": -0.33, "C24": 0.35, "C25": 0.04, "O29": -1.11, "C30": 0.02, "C34": 0.74, "O35": -1.13, "C36": -0.05, "C38": 0.62, "C39": -0.0, "O43": -1.16}, "work_function_eV": {"the_layer_alone": 3.22, "with_it": 3.15}, "wavenumbers_cm-1": "45 75 86 105 110 116 122 146 151 164 169 172 189 191 200 214 221 230 235 247 248 253 262 265 267 272 277 280 289 295 299 309 313 332 334 379 392 397 420 426 450 458 475 492 508 520 541 555 569 578 614 626 634 659 670 764 774 797 813 838 911 917 925 940 946 972 981 988 996 998 1006 1010 1022 1027 1048 1052 1095 1125 1131 1132 1172 1196 1212 1238 1252 1298 1324 1335 1337 1346 1351 1352 1356 1359 1382 1400 1409 1414 1418 1419 1425 1430 1440 1450 1462 1466 1504 1508 2320 2502 2627 2893 2895 2903 2932 2935 2941 2969 2985 2988 2993 3013 3022 3032 3040 3053 3061 3084 3136", "to_the_nearest_spectators_Å": ["H9–H(l) 1.91", "H42–H(l) 2.17", "C20–H(l) 2.20"], "structure_Å": "Mo1 0.00 0.00 1.95; C2 -2.65 3.51 2.58; H3 -3.28 4.17 1.91; H4 -2.32 4.23 3.36; H5 -3.32 2.76 3.03; C6 -1.46 2.82 1.96; O7 -1.60 1.42 2.02; C8 -0.19 3.46 2.25; H9 -0.25 4.36 2.86; C10 1.11 2.95 1.96; C11 2.27 3.64 2.64; H12 2.57 3.05 3.53; H13 3.21 3.68 2.02; H14 2.01 4.66 2.94; O15 1.35 1.58 1.90; C16 -1.82 -5.90 3.58; H17 -0.89 -5.88 4.17; H18 -2.29 -6.88 3.75; H19 -2.49 -5.13 4.01; C20 -1.51 -5.57 2.13; O21 -0.41 -6.31 1.67; C22 -1.55 -4.14 1.74; H23 -2.62 -3.72 1.88; C24 -0.58 -3.16 2.20; C25 0.16 -3.46 3.48; H26 0.58 -4.47 3.46; H27 0.97 -2.76 3.66; H28 -0.54 -3.38 4.33; O29 -1.02 -1.85 2.05; C30 0.74 0.93 6.17; H31 -0.18 0.55 6.65; H32 1.59 0.78 6.84; H33 0.59 2.01 6.01; C34 0.92 0.26 4.83; O35 -0.06 0.38 4.01; C36 2.10 -0.46 4.56; H37 2.81 -0.57 5.38; C38 2.42 -1.16 3.40; C39 3.55 -2.16 3.47; H40 4.45 -1.72 3.91; H41 3.25 -3.01 4.11; H42 3.77 -2.55 2.46; O43 1.74 -1.10 2.27; Mo(s) -1.85 1.17 -0.05; Mo(s) -1.05 -1.38 -0.04; Mo(s) 0.90 1.22 -0.15; Mo(s) 1.72 -1.39 0.00; Mo(s) -2.80 3.75 -0.08; Mo(s) -0.09 3.82 0.04; Mo(s) -1.94 -6.61 0.15; Mo(s) 0.82 -6.54 -0.08; Mo(s) -2.89 -3.90 -0.12; Mo(s) -0.13 -3.92 -0.04; H(l) -0.18 6.26 3.08; H(l) 5.69 -3.35 1.85; H(l) -2.60 -7.48 1.96"}, "run_times": ["a search for a fragment's layers with the learned potential PET-MAD (233 atoms): 8,988 s on 16 vCPUs (AMD EPYC).", "anneals by molecular dynamics, and relaxations with a learned potential, and not DFT (142 atoms): 58 s on one shared H100.", "relaxations with a learned potential, and not DFT, 2 runs (142 to 185 atoms): 1 to 3 s each on one shared H100.", "rev-vdW-DF2 relaxation of a slab in our DFT code, 8 runs (142 to 185 atoms): 191 to 5,615 s each on 16 vCPUs (AMD EPYC, Intel Xeon).", "rev-vdW-DF2 single point on a slab in our DFT code, with a search for lower electronic states, 3 runs (142 atoms): 90 to 806 s each on 16 vCPUs (AMD EPYC).", "a search for a fragment's poses with the learned potential PET-MAD (143 atoms): 2,936 s on 16 vCPUs (AMD EPYC).", "a search for a fragment's poses among spectators with the learned potential PET-MAD (185 atoms): 3,606 s on 16 vCPUs (AMD EPYC).", "a run of our DFT code that needed more memory, 3 runs (142 to 185 atoms): 218 to 438 s each on 16 vCPUs (AMD EPYC, Intel Xeon).", "rev-vdW-DF2 single point on a slab in our DFT code, with a search for lower electronic states, 4 runs (142 to 185 atoms): 403 to 813 s each on 32 vCPUs (AMD EPYC, Intel Xeon).", "r²SCAN+rVV10 single point on a slab in our DFT code, with a search for lower electronic states, 3 runs (142 to 185 atoms): 430 to 652 s each on 16 vCPUs (AMD EPYC).", "optB88-vdW single point on a slab in our DFT code, with a search for lower electronic states, 3 runs (142 to 185 atoms): 176 to 357 s each on 16 vCPUs (AMD EPYC, Intel Xeon).", "RPBE single point on a slab in our DFT code, with a search for lower electronic states, 3 runs (142 to 185 atoms): 120 to 414 s each on 16 vCPUs (AMD EPYC, Intel Xeon).", "rev-vdW-DF2 force constants of an adsorbate by finite differences in our DFT code, 8 runs (185 atoms): 1,576 to 5,215 s each on 16 vCPUs (AMD EPYC, Intel Xeon).", "rev-vdW-DF2 relaxation with a molecule's height held in our DFT code, with the learned potential PET-MAD choosing the steps, 2 runs (185 atoms): 1,863 to 2,564 s each on 16 vCPUs (AMD EPYC, Intel Xeon).", "r²SCAN+rVV10 single point on a slab in our DFT code, with a search for lower electronic states (185 atoms): 441 s on 32 vCPUs (AMD EPYC).", "optB88-vdW single point on a slab in our DFT code, with a search for lower electronic states (185 atoms): 308 s on 32 vCPUs (AMD EPYC).", "RPBE single point on a slab in our DFT code, with a search for lower electronic states (185 atoms): 262 s on 32 vCPUs (AMD EPYC)."]}